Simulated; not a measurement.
{"formula": "C7H12Ag3N3O6S", "space_group": "P-1", "property": "orbital make-up of the electronic states", "method": {"name": "r²SCAN+rVV10, with Löwdin's projections of the states", "program": "our DFT code", "known_error": "In our tests on 61 crystals, our DFT code and VASP agreed within 0.05 eV on a centre and 1 point on a share nine times in ten, but another choice of orbitals often changes a share by 10 to 60% of itself, and typically moves a centre by 0.1 eV, or by 0.3 for an early metal's d and 0.7 for a metal's p."}, "notes": ["Our DFT code projects the states on free atoms' orbitals, made orthogonal by Löwdin's method, and our own script averages over energy, so counts and shares are approximate.", "A shell's centre is the mean energy of the middle 80% of its filled states, over all its element's atoms, and its marks are the means around their 10% and 90% points. Its count includes its share of the bonds, so a formally empty shell has one too.", "Energies are from the valence-band top, and states are counted down to −12 eV. A shell may have gaps between its marks, so its centre is a mean and needn't be a level. Weight in a distant band can pull a mark far out, and the centre too.", "The shares of the highest filled and the lowest empty state are means over any states that are degenerate with them. Those within 0.3 eV can differ, since a flatter band nearby can outweigh that state.", "The rest of the states lies in shells that aren't named, such as most elements' outer s, or in no orbital, as between the atoms. Most metals' empty p shells aren't projected on, so their neighbours' counts and shares take in part of that weight.", "The remaining notes are on the crystal's structure and ground state.", "r²SCAN+rVV10 puts Cu's and Ag's filled d levels too high, so such a compound's gap is typically 0.6 to 1.1 eV too narrow, and can close."], "caution": "Some of these results are doubtful; see the notes after them.", "values": {"filled_shells": {"Ag 4d": {"electrons_per_atom": 9.8, "centre_eV": -2.94, "lower_mark_eV": -4.5, "upper_mark_eV": -1.5}, "C 2p": {"electrons_per_atom": 2.6, "centre_eV": -5.6, "lower_mark_eV": -10.4, "upper_mark_eV": -1.4}, "O 2p": {"electrons_per_atom": 4.8, "centre_eV": -4.14, "lower_mark_eV": -8.0, "upper_mark_eV": -1.6}, "N 2p": {"electrons_per_atom": 4.4, "centre_eV": -6.32, "lower_mark_eV": -8.2, "upper_mark_eV": -2.7}, "H 1s": {"electrons_per_atom": 0.5, "centre_eV": -7.26, "lower_mark_eV": -9.2, "upper_mark_eV": -4.4}, "S 3p": {"electrons_per_atom": 1.5, "centre_eV": -7.58, "lower_mark_eV": -11.2, "upper_mark_eV": -5.2}}, "shares_within_0.3_eV_of_the_valence_band_top_percent": {"Ag 4d": 44, "O 2p": 26, "C 2p": 15, "N 2p": 8, "the rest": 7}, "shares_within_0.3_eV_of_the_conduction_band_bottom_percent": {"C 2p": 51, "O 2p": 14, "Ag 4d": 4, "N 2p": 3, "H 1s": 2, "the rest": 26}, "shares_of_the_highest_filled_state_percent": {"Ag 4d": 48, "O 2p": 26, "C 2p": 13, "N 2p": 8, "the rest": 5}, "shares_of_the_lowest_empty_state_percent": {"C 2p": 48, "O 2p": 14, "Ag 4d": 4, "H 1s": 2, "N 2p": 2, "the rest": 29}}, "structure": {"cell": {"a": 5.904, "b": 8.199, "c": 13.421, "alpha": 92.1, "beta": 78.48, "gamma": 80.66}, "sites": [["Ag", "1a", 0, 0, 0], ["Ag", "1f", 0.5, 0, 0.5], ["Ag", "2i", 0.0431, 0.3261, 0.9668], ["Ag", "2i", 0.1277, 0.9034, 0.4002], ["C", "2i", 0.1367, 0.8647, 0.7123], ["C", "2i", 0.2156, 0.7165, 0.7566], ["C", "2i", 0.2229, 0.0075, 0.7404], ["C", "2i", 0.3631, 0.1547, 0.0908], ["C", "2i", 0.3692, 0.7134, 0.8225], ["C", "2i", 0.3804, 0.0022, 0.8041], ["C", "2i", 0.4572, 0.8544, 0.8463], ["O", "2i", 0.0007, 0.8653, 0.6469], ["O", "2i", 0.1159, 0.4527, 0.2646], ["O", "2i", 0.2482, 0.4964, 0.6095], ["O", "2i", 0.2448, 0.4023, 0.7791], ["O", "2i", 0.2587, 0.0322, 0.0883], ["O", "2i", 0.3241, 0.2857, 0.0441], ["N", "2i", 0.2522, 0.6682, 0.1024], ["N", "2i", 0.2498, 0.6552, 0.4212], ["N", "2i", 0.3654, 0.2322, 0.448], ["H", "2i", 0.1637, 0.1247, 0.7103], ["H", "2i", 0.1883, 0.5795, 0.3743], ["H", "2i", 0.2397, 0.7811, 0.1392], ["H", "2i", 0.2505, 0.2234, 0.4009], ["H", "2i", 0.2465, 0.5796, 0.1538], ["H", "2i", 0.2836, 0.3156, 0.5079], ["H", "2i", 0.2002, 0.6259, 0.4948], ["H", "2i", 0.4087, 0.649, 0.0514], ["H", "2i", 0.4274, 0.5974, 0.8528], ["H", "2i", 0.4995, 0.2827, 0.4083], ["H", "2i", 0.4285, 0.6242, 0.4026], ["H", "2i", 0.4453, 0.114, 0.8212], ["S", "2i", 0.1398, 0.5275, 0.7195]], "relaxed_in": "r²SCAN+rVV10", "starting_structure": "a measured one from the Crystallography Open Database"}, "ground_state": {"method": "r²SCAN+rVV10", "program": "our DFT code", "energy_above_hull_meV_per_atom": 186, "magnetic_order": "none"}, "notes_on_the_results": {"notes": ["What a shell has below the lowest energy that is counted, as in the 2s bands of N, O and F, is left out, so its count can be short. That limit may run through a band here, so the marks and centres of C 2p and S 3p may depend on it.", "The remaining notes are on the crystal's structure and ground state.", "The crystal's relaxation moved far from the starting structure."]}, "run_times": {"this_property": ["Our DFT code, r²SCAN+rVV10 single point with density of states (64 atoms, 45 k-points, 350-point k-mesh for the density of states): 3.4 min on 16 vCPUs (AMD EPYC)."]}}